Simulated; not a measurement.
{"formula": "La2SF4", "space_group": "P4_2/mnm", "property": "band gap under pressure", "method": {"name": "r²SCAN, from cells of slightly less and more volume with the shape and atoms relaxed, at 0 K", "program": "dft", "known_error": "In our tests of r²SCAN on nine mostly stiff crystals without moments, the gap's dE/d ln V was on average 1.0 eV from the measured one and its dE/dP 7 meV per GPa, though a soft crystal's error per GPa can be many times that."}, "notes": ["The remaining notes are on the crystal's structure and ground state.", "The gap of a halide in r²SCAN is typically 25 to 35% too narrow, by our tests."], "caution": "The crystal's structure or ground state is in some doubt; see the notes after the results.", "structure": {"cell": {"a": 7.479, "c": 3.999}, "sites": [["La", "4f", 0.2804, 0.2804, 0], ["S", "2a", 0, 0, 0], ["F", "8i", 0.1671, 0.5894, 0]], "relaxed_in": "r²SCAN", "starting_structure": "a calculated one from the Alexandria database"}, "values": {"gap_slope_with_pressure_meV_per_GPa": 49.3, "gap_slope_with_log_volume_eV": -4.95, "least_direct_gap_slope_with_log_volume_eV": -4.95, "hydrostatic_bulk_modulus_GPa": 100}, "ground_state": {"method": "r²SCAN", "program": "dft", "energy_above_hull_meV_per_atom": 6, "band_gap_eV": 4.16, "magnetic_order": "none"}, "notes_on_the_results": {"notes": ["With 2% less and more volume (steps of 0.02 in ln V), and the shape and atoms relaxed, the pressure changes by +2.09 and −1.93 GPa, which is a bulk modulus of 100 GPa. Each 1% of volume changes a by 0.39% and c by 0.22%.", "The r²SCAN gap changes by +98 meV when squeezed and by −100 meV when stretched, so dE/d ln V is −4.95 eV and dE/dP is 49.3 meV per GPa.", "The gap stays direct, so the least direct gap has nearly the same slope.", "The remaining notes are on the crystal's structure and ground state.", "Another structure of this formula, one from OQMD in space group R-3m, lies 6 meV per atom below the crystal."]}, "run_times": {"this_property": ["r²SCAN relaxation in a fixed cell, 5 runs (14 atoms, 180 k-points): from 7 s (2 steps) to 11 s (4 steps) on 16 vCPUs (AMD EPYC), summing to 43 s.", "r²SCAN single point with band energies, 3 runs (14 atoms, 54 k-points, bands at 27 k-points): 12 to 13 s each on 4 vCPUs (AMD EPYC), summing to 37 s.", "Together these used 14 vCPU-minutes."]}}